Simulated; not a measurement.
{"formula": "Mn2Pd5Pt5", "space_group": "C2/m", "property": "altermagnetism and spin splitting", "method": {"name": "r²SCAN", "program": "dft", "known_error": "Its classing of a given order agreed with a second analysis for all 137 antiferromagnets in our tests, so it is as sure as the calculated order and structure."}, "notes": ["The values leave out spin–orbit coupling.", "The remaining notes are on the crystal's structure and ground state.", "r²SCAN can give a metal moments that are too large, or that the real one lacks, and can choose the wrong order."], "values": {"is_altermagnet": false, "largest_spin_moment_within_a_sphere_μB": 4.09}, "structure": {"cell": {"a": 11.75, "b": 3.91, "c": 8.715, "beta": 116.34}, "sites": [["Mn", "4i", 0.0831, 0, 0.7515], ["Pd", "2a", 0, 0, 0], ["Pd", "4i", 0.1654, 0, 0.499], ["Pd", "4i", 0.2549, 0, 0.2521], ["Pt", "2d", 0, 0.5, 0.5], ["Pt", "4i", 0.3327, 0, 0.9984], ["Pt", "4i", 0.4197, 0, 0.7497]], "relaxed_in": "r²SCAN", "starting_structure": "a calculated one from the Alexandria database"}, "ground_state": {"method": "r²SCAN", "program": "dft", "energy_above_hull_meV_per_atom": 16, "magnetic_order": "antiferromagnetic"}, "notes_on_the_results": {"notes": ["In the calculated order, spins are parallel out to 3.93 Å, and opposed in all of the Mn–Mn pairs at 4.78 Å and in all at 5.49 Å. The real crystal's pattern can be another.", "It isn't an altermagnet, since a translation takes one spin's atoms to the other's, which makes the two spins' bands the same at every k-point. None of the orders that were searched is one."]}}